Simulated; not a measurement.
{"property": "hyperfine couplings of a paramagnetic defect, as ESR and ENDOR would see them", "host": "silicon", "formula": "Si", "defect": "Ga on a site of Si next to Ga on a site of Si", "symbol": "Ga_Si–Ga_Si", "charge": -1, "spin_S": "1/2", "method": "Every coupling is calculated by DFT, and not measured, in the plane-wave PAW program VASP 6.6.1 (a patched build), with the tensors as in Szász, Hornos, Marsman and Gali (Phys. Rev. B 88, 075202). Each is under its method's name: the screened hybrid HSE06; DD-PBE0, an unscreened hybrid with a share of 1/ε∞ = 0.089 of exact exchange (with ε∞ from HSE06 in our DFT code); the meta-GGA r²SCAN; or the GGA PBEsol. With less exact exchange a trapped carrier tends to spread further. The cell has 216 sites, on r²SCAN's lattice from our DFT code, with the Γ point alone, a cutoff of 280 eV and the PAW files Ga_GW and Si_GW. The starting structure and the spin came from an earlier search over sites, shapes and spins, in r²SCAN and HSE06 in our DFT code. HSE06 relaxed it at that spin, aiming at forces under 0.05 eV/Å. Each method was then made self-consistent at that one structure and spin, from HSE06's orbitals. To show the one k-point's error, which is probably smaller in the hybrids, PBEsol was also run on a 2×2×2 Monkhorst–Pack mesh. It leaves out the frozen core's polarisation at Ga and Si. No quadrupole coupling is given for Ga, as the field gradient there depends too much on the PAW file or on spin–orbit coupling. The calculation is scalar-relativistic, with no spin–orbit coupling, and so has no g shift and no orbital term. It has no vibrations either. Nuclear spins, moments and abundances are from EasySpin's table, after Stone (IAEA INDC(NDS)-0658 and 0650).", "lab_check": "For nuclei other than transition-metal guests' own, the method passed its check against 73 measured couplings of 45 centres: HSE06's median error in a coupling's size was 7%, with 65 within 30%. DD-PBE0's was 7%, r²SCAN's 10% and PBEsol's 19%. HSE06's median error in 16 measured quadrupole couplings' sizes was 8%, and 58 of 71 centres had the point group of their source's model. Signs weren't checked, and many of the measured values were read from abstracts or from others' tables. Another 8 measured centres have no finished calculation.", "known_error": "In tests in HSE06 on a few centres, the largest coupling of the atom with the most spin changed by up to 7% in a cell twice as large (5 centres, in SiC, AlN, Si₃N₄ and HfO₂), by up to 3% with a higher cutoff and finer grids (9 centres), and by under 1% when relaxed further (10). In the first two of those tests, weaker couplings changed by up to 11% and 6%. All of those were at the Γ point. For five more centres in smaller cells of InGaZnO₄, In₂O₃ and ZnO, three of them at a mean-value point, the higher cutoff and finer grids changed none by over 4%. In narrower gaps the spin reaches further, and the errors are larger: for Se⁺ in Si, in PBEsol, 512 sites on a mesh changed the nearest Si's coupling by about 20%, and a weaker one by over a factor of two. Each PAW file was tested on a few small radicals or free ions, against all-electron X2C in PySCF in the same functional, with the coupling's operator by our own code. Each isotope below has VASP's error in a for the worst test with s-like spin, and for the worst with pure p or d spin, whose a comes from polarisation alone, where there was such a test. Those errors are percentages of the all-electron HSE06 value, and a positive one lies on the side away from zero. With p or d spin, much of r²SCAN's and PBEsol's difference from HSE06 in a is this error in the core's treatment, so b and the atoms' spins compare the functionals more fairly. The field gradients weren't tested in that way. Quadrupole couplings of B, Zn, Ga, Ge and In may be somewhat off. Searching 61 defects again, with three times the random moves, found a lower state at 7 of their 183 stable charges (4%).", "definitions": "Couplings are for H = S·A·I, with the state's whole spin S, and include the sign of the isotope's magnetic moment. The isotropic part a is the contact term. The axial part b is half of the dipolar principal value of largest size, so an axial tensor has a + 2b along its axis and a − b across it. At g = 2, 28.0 MHz splits a line by 1 mT. Vzz is the electric field gradient's principal value of largest size, and η is |Vxx − Vyy|/|Vzz|. In the methods other than HSE06, b and Vzz are from the principal values whose axes lie nearest to HSE06's. An atom's spin is the net spin, in electrons, of all the space that is nearer to it than to any other atom, so a vacancy's is shared among its neighbours. The parts by angular momentum are those within its PAW sphere, which misses much of a diffuse orbital and can take in some of a neighbour's. Places are in Å from the defect's middle. They and the axes are in the Cartesian frame of the primitive cell below. A small v is a vacancy.", "structure_in_HSE06": {"in_words": "One Ga lies on a 4-fold site of Si, with 3 Si at 2.38 Å and 1 Ga at 2.59 Å. One Ga lies on a 4-fold site of Si, with 3 Si at 2.38 Å and 1 Ga at 2.59 Å. Those two atoms are 2.59 Å apart.", "atoms_as_element_x_y_z_spin": ["Ga -0.75 0.75 0.75 0.26", "Ga 0.75 -0.75 -0.75 0.26", "Si -2.06 -0.74 2.06 0.03", "Si 2.06 0.74 -2.06 0.03", "Si 2.06 -2.06 0.74 0.03", "Si -2.06 2.06 -0.74 0.03", "Si -0.74 -2.06 -2.06 0.03", "Si 0.74 2.06 2.06 0.03"]}, "spin_on_all_atoms_by_element": {"HSE06": {"Ga": 0.51, "Si": 0.49}, "DD-PBE0": {"Ga": 0.46, "Si": 0.55}, "r²SCAN": {"Ga": 0.47, "Si": 0.53}, "PBEsol": {"Ga": 0.4, "Si": 0.61}, "PBEsol on the mesh": {"Ga": 0.41, "Si": 0.59}}, "isotopes": {"⁶⁹Ga": {"I": "3/2", "γ/2π_MHz/T": 10.248, "Q_barn": 0.171, "natural_abundance_percent": 60.108, "tests_on_radicals": {"with s-like spin": {"all_electron_a_in_HSE06_MHz": 1783, "VASP's_error_percent": {"HSE06": 1, "r²SCAN": -4, "PBEsol": 1}}, "with pure p spin": {"all_electron_a_in_HSE06_MHz": -310, "VASP's_error_percent": {"HSE06": 6, "r²SCAN": 39, "PBEsol": 2}}, "VASP's_error_in_b_in_HSE06_percent": 3}}, "²⁹Si": {"I": "1/2", "γ/2π_MHz/T": -8.465, "natural_abundance_percent": 4.6832, "tests_on_radicals": {"with s-like spin": {"all_electron_a_in_HSE06_MHz": -416, "VASP's_error_percent": {"HSE06": 1, "r²SCAN": -5, "PBEsol": 2}}, "with pure p spin": {"all_electron_a_in_HSE06_MHz": -145, "VASP's_error_percent": {"HSE06": 3, "r²SCAN": -15, "PBEsol": 8}}, "VASP's_error_in_b_in_HSE06_percent": -1}}}, "about_the_shells": "No symmetry was imposed on the runs. The approximate point group has those of the crystal's operations that keep the nearby atoms within 0.07 Å (0.2 Å in a flexible network, if its bonds match), and the main spins and their couplings within 15%, in HSE06 or on a mesh if one was run. Spins and tensors are averaged over it, since the supercell and its k-point often have less symmetry than the defect. Where they split like nuclei by more than that, the group found is too low. A shell is the nuclei of one element that lie about as far from the defect's middle and whose principal values match within about 5% of the largest, by symmetry or by chance. Its values are their mean, and its place, neighbours and axis are those of one of them. Only the defect's own atoms, those with the most spin and the most strongly coupled are given, and none that lies nearly as close to the defect's image in the next cell. The values are for one frozen structure, whose spin can be gathered on fewer atoms than ESR finds. A real centre that hops or tunnels between like distortions shows their average, and one on another of the host's sites may differ.", "approximate_point_group": "D3d", "shells": [{"nucleus": "⁶⁹Ga", "count": 2, "role": "the defect's own and the one with the most spin in HSE06", "place_Å": "-0.75 0.75 0.75", "neighbours": "3 Si at 2.38 Å and 1 Ga at 2.59 Å", "spin_on_each_atom": {"HSE06": 0.256, "DD-PBE0": 0.229, "r²SCAN": 0.235, "PBEsol": 0.197, "PBEsol on the mesh": 0.203}, "spin_in_its_sphere_in_HSE06": {"s": 0.008, "p": 0.204, "d": 0.011}, "isotropic_a_MHz": {"DD-PBE0": 38.6, "PBEsol": 49.1, "PBEsol on the mesh": 49.9}, "axial_b_MHz": {"HSE06": 80.4, "DD-PBE0": 72.9, "r²SCAN": 77.0, "PBEsol": 62.5, "PBEsol on the mesh": 63.8}, "principal_values_in_HSE06_MHz": [207, -33.9, -33.9], "axis_of_b_in_HSE06": "0.58 -0.58 -0.58"}, {"nucleus": "²⁹Si", "count": 6, "place_Å": "-3.40 3.40 0.65", "from_the_nearest_atom_with_the_most_spin_Å": 3.75, "neighbours": "4 Si at 2.35 to 2.36 Å", "spin_on_each_atom": {"HSE06": 0.029, "DD-PBE0": 0.029, "r²SCAN": 0.03, "PBEsol": 0.03, "PBEsol on the mesh": 0.03}, "spin_in_its_sphere_in_HSE06": {"s": 0.002, "p": 0.011, "d": 0.001}, "isotropic_a_MHz": {"HSE06": -18.7, "DD-PBE0": -17.2, "r²SCAN": -21.0, "PBEsol": -16.2, "PBEsol on the mesh": -20.4}, "axial_b_MHz": {"HSE06": -3.86, "DD-PBE0": -3.94, "r²SCAN": -4.03, "PBEsol": -3.89, "PBEsol on the mesh": -3.73}, "principal_values_in_HSE06_MHz": [-26.4, -15.1, -14.5], "axis_of_b_in_HSE06": "0.58 -0.58 -0.56"}, {"nucleus": "²⁹Si", "count": 6, "place_Å": "2.06 -2.06 0.74", "from_the_nearest_atom_with_the_most_spin_Å": 2.38, "neighbours": "3 Si at 2.34 to 2.36 Å and 1 Ga at 2.38 Å", "spin_on_each_atom": {"HSE06": 0.028, "DD-PBE0": 0.028, "r²SCAN": 0.027, "PBEsol": 0.028, "PBEsol on the mesh": 0.028}, "spin_in_its_sphere_in_HSE06": {"s": 0.001, "p": 0.007, "d": 0.003}, "isotropic_a_MHz": {"HSE06": -5.52, "DD-PBE0": -4.79, "r²SCAN": -8.94, "PBEsol": -4.35, "PBEsol on the mesh": -5.95}, "axial_b_MHz": {"HSE06": -2.84, "DD-PBE0": -2.88, "r²SCAN": -2.83, "PBEsol": -2.84, "PBEsol on the mesh": -2.68}, "principal_values_in_HSE06_MHz": [-11.2, -3.08, -2.27], "axis_of_b_in_HSE06": "0.68 -0.68 0.29"}, {"nucleus": "²⁹Si", "count": 6, "place_Å": "4.77 -4.77 0.68", "from_the_nearest_atom_with_the_most_spin_Å": 5.87, "neighbours": "4 Si at 2.35 to 2.36 Å", "spin_on_each_atom": {"HSE06": 0.012, "DD-PBE0": 0.012, "r²SCAN": 0.013, "PBEsol": 0.013, "PBEsol on the mesh": 0.013}, "spin_in_its_sphere_in_HSE06": {"s": 0.001, "p": 0.005}, "isotropic_a_MHz": {"HSE06": -7.64, "DD-PBE0": -7.32, "r²SCAN": -8.84, "PBEsol": -7.51, "PBEsol on the mesh": -9.65}, "axial_b_MHz": {"HSE06": -1.57, "DD-PBE0": -1.62, "r²SCAN": -1.63, "PBEsol": -1.63, "PBEsol on the mesh": -1.43}, "principal_values_in_HSE06_MHz": [-10.8, -6.2, -5.93], "axis_of_b_in_HSE06": "0.64 -0.64 0.42"}, {"nucleus": "²⁹Si", "count": 6, "place_Å": "-6.13 6.13 0.68", "from_the_nearest_atom_with_the_most_spin_Å": 7.61, "neighbours": "4 Si at 2.35 to 2.36 Å", "spin_on_each_atom": {"HSE06": 0.006, "DD-PBE0": 0.007, "r²SCAN": 0.007, "PBEsol": 0.008, "PBEsol on the mesh": 0.008}, "spin_in_its_sphere_in_HSE06": {"p": 0.003}, "isotropic_a_MHz": {"PBEsol": -2.56, "PBEsol on the mesh": -5.19}, "axial_b_MHz": {"HSE06": -0.89, "DD-PBE0": -1.01, "r²SCAN": -1.04, "PBEsol": -1.15, "PBEsol on the mesh": -0.8}, "principal_values_in_HSE06_MHz": [-4.3, -1.66, -1.59], "axis_of_b_in_HSE06": "0.68 -0.68 -0.29"}, {"nucleus": "²⁹Si", "count": 6, "place_Å": "2.03 -4.74 -2.03", "from_the_nearest_atom_with_the_most_spin_Å": 4.39, "neighbours": "4 Si at 2.36 Å", "spin_on_each_atom": {"HSE06": -0.001, "DD-PBE0": 0.0, "r²SCAN": -0.001, "PBEsol": 0.001, "PBEsol on the mesh": 0.0}, "isotropic_a_MHz": {"HSE06": 1.9, "DD-PBE0": 1.62, "r²SCAN": 1.81, "PBEsol": 1.4, "PBEsol on the mesh": 1.5}, "axial_b_MHz": {"HSE06": -0.19, "DD-PBE0": -0.23, "r²SCAN": -0.26, "PBEsol": -0.32, "PBEsol on the mesh": -0.23}, "principal_values_in_HSE06_MHz": [2.21, 1.97, 1.52], "axis_of_b_in_HSE06": "0.61 -0.50 -0.61"}, {"nucleus": "²⁹Si", "count": 12, "place_Å": "-3.42 -2.06 0.69", "from_the_nearest_atom_with_the_most_spin_Å": 3.88, "neighbours": "4 Si at 2.34 to 2.36 Å", "spin_on_each_atom": {"HSE06": 0.0, "DD-PBE0": 0.001, "r²SCAN": 0.001, "PBEsol": 0.002, "PBEsol on the mesh": 0.001}, "isotropic_a_MHz": {"HSE06": 1.11, "DD-PBE0": 0.91, "r²SCAN": 0.72, "PBEsol": 0.74, "PBEsol on the mesh": 0.71}, "axial_b_MHz": {"HSE06": 0.15, "DD-PBE0": 0.17, "r²SCAN": 0.18, "PBEsol": 0.21, "PBEsol on the mesh": 0.19}, "principal_values_in_HSE06_MHz": [1.4, 1.04, 0.88], "axis_of_b_in_HSE06": "0.72 -0.54 0.43"}, {"nucleus": "²⁹Si", "count": 6, "place_Å": "-6.11 3.39 3.39", "from_the_nearest_atom_with_the_most_spin_Å": 6.54, "neighbours": "4 Si at 2.36 Å", "spin_on_each_atom": {"HSE06": 0.002, "DD-PBE0": 0.002, "r²SCAN": 0.002, "PBEsol": 0.003, "PBEsol on the mesh": 0.003}, "spin_in_its_sphere_in_HSE06": {"p": 0.001}, "isotropic_a_MHz": {"HSE06": -0.28, "DD-PBE0": -0.29, "r²SCAN": -0.64, "PBEsol": -0.32, "PBEsol on the mesh": -1.43}, "axial_b_MHz": {"HSE06": -0.35, "DD-PBE0": -0.46, "r²SCAN": -0.45, "PBEsol": -0.58, "PBEsol on the mesh": -0.46}, "principal_values_in_HSE06_MHz": [-0.97, 0.07, 0.07], "axis_of_b_in_HSE06": "0.65 -0.54 -0.54"}], "agreement_between_methods": {"about": "Each is against HSE06. The overlap is 1 − Σ|s − s′|/Σ(|s| + |s′|) over all atoms, and is 1 where their spins are the same. The counts and the mean are over the shells above that have a principal value of 5 MHz or more in HSE06, and the mean is of the changes' sizes, in the principal value whose axis lies nearest to that of HSE06's largest.", "DD-PBE0": {"overlap_of_the_atoms'_spins": 0.95, "shells_with_the_same_sign_of_a": "4 of 4", "same_strongest_shell": true, "mean_change_in_the_largest_principal_value_percent": 6}, "r²SCAN": {"overlap_of_the_atoms'_spins": 0.95, "shells_with_the_same_sign_of_a": "4 of 4", "same_strongest_shell": true, "mean_change_in_the_largest_principal_value_percent": 19}, "PBEsol": {"overlap_of_the_atoms'_spins": 0.89, "shells_with_the_same_sign_of_a": "4 of 4", "same_strongest_shell": true, "mean_change_in_the_largest_principal_value_percent": 9}}, "host_crystal": {"space_group": "Fd-3m", "primitive_cell_Å": ["0.0000 2.7221 -2.7221", "-2.7221 -2.7221 0.0000", "0.0000 2.7221 2.7221"], "supercell_matrix": [[-3, -6, -3], [-3, 0, 3], [-3, 0, -3]], "nearest_image_Å": 16.3}, "run_times": ["a rough start in PBEsol or PBEsol+U, an HSE06 relaxation, and the couplings in HSE06 and then in the three other methods, and in PBEsol on a mesh, in VASP (216 atoms): 3,389 s on 32 vCPUs (AMD EPYC)."]}